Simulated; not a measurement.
{"formula": "YSc2SnB", "space_group": "P4/mmm", "property": "relaxed structure and formation energy", "method": {"name": "r²SCAN", "program": "dft", "known_error": "On alloys and other crystals with few anions or none in our tests, it missed measured formation enthalpies by 0.05 eV per atom and volumes by 1.5% on average. Its competing phases and elements may have used any of our builds. Put on one zero, their energies agreed within 0.13 meV per atom in nine of ten, but about one magnetic run in fifty ended in another state."}, "notes": ["A learned potential took the relaxation's first steps, and DFT finished it. No distortion of lower symmetry was looked for, except any that an order of spins or orbitals brings, so the crystal may be unstable against one.", "The values with spin–orbit coupling rest on a further run, with no atom moved. All the others leave it out.", "The hull is built from a list of measured and predicted phases of these elements, in the same method. Most of those were relaxed by a learned potential and then loosely by DFT, which in a few left the potential's cell as it was.", "In our tests the cohesive energies of 22 transition metals missed by 0.4 eV per atom on average, and a compound carries its elements' errors in proportion.", "Our list of phases has no other structure of this formula, so none was compared.", "r²SCAN puts grey tin, the reference for Sn, about 0.1 eV per atom too far below white tin, the metal (against the real difference in Mehl et al., arXiv:2010.07168). So a metal's formation energy can be about 0.1 eV too high for each Sn atom, as our fit to measured intermetallics also finds, with a wide scatter. That changes its energy above the hull only where elemental Sn is a competing phase."], "caution": "Some of these results are doubtful; see the notes after them.", "values": {"formation_energy_eV_per_atom": -0.639, "energy_above_hull_meV_per_atom": 89, "cohesive_energy_eV_per_atom": 4.96, "band_gap_eV": 0.0, "states_at_fermi_level_per_eV_per_atom": 0.22, "unenhanced_sommerfeld_coefficient_mJ_per_K2_per_mol_of_atoms": 0.51, "density_g_per_cm3": 4.68, "volume_Å3_per_atom": 21.87, "magnetic_order": "none", "formation_energy_with_spin_orbit_eV_per_atom": -0.639, "band_gap_with_spin_orbit_eV": 0.0, "states_at_fermi_level_with_spin_orbit_per_eV_per_atom": 0.22, "dimensions_of_bonding": 3, "is_polar": false, "nearest_neighbours_Å": {"Sc–B": 2.35, "Y–B": 2.48, "Y–Sn": 3.32}, "neighbours": {"Y": "2 B at 2.48 Å (180° apart), 4 Sn at 3.32 Å and 8 Sc at 3.41 Å", "Sc": "2 B at 2.35 Å (180° apart), 4 Sc at 3.32 Å, 4 Y at 3.41 Å and 4 Sn at 3.41 Å", "Sn": "4 Y at 3.32 Å and 8 Sc at 3.41 Å [cuboctahedron]", "B": "4 Sc at 2.35 Å and 2 Y at 2.48 Å [BSc₄Y₂ octahedron]"}, "lowest_mixture_of_other_formulas": [{"formula": "YScSn", "space_group": "I4/mmm", "share_of_atoms": 0.6, "formation_energy_eV_per_atom": -0.762, "structure_is_by_analogy": true}, {"formula": "ScB2", "space_group": "P6/mmm", "share_of_atoms": 0.3, "formation_energy_eV_per_atom": -0.903, "structure_is_from": "the Materials Project"}, {"formula": "Sc", "share_of_atoms": 0.1}], "energy_above_that_mixture_meV_per_atom": 89}, "structure": {"cell": {"a": 4.698, "c": 4.954}, "sites": [["Y", "1a", 0, 0, 0], ["Sc", "2e", 0, 0.5, 0.5], ["Sn", "1c", 0.5, 0.5, 0], ["B", "1b", 0, 0, 0.5]], "relaxed_in": "r²SCAN", "before_relaxation": {"source": "a calculated one from the Alexandria database", "space_group": "P4/mmm", "cell": {"a": 4.706, "c": 4.957}, "sites": [["Y", "1a", 0, 0, 0], ["Sc", "2e", 0, 0.5, 0.5], ["Sn", "1c", 0.5, 0.5, 0], ["B", "1b", 0, 0, 0.5]]}}, "notes_on_the_results": {"notes": ["The states at the Fermi level are averaged over about 0.1 eV. Its bands overlap so little that this average may be what gives it most of them, so they and the Sommerfeld coefficient are only rough.", "The formation energy is relative to hcp Y (ferromagnetic in r²SCAN, unlike the real metal; the moments lower that metal by about 40 meV per Y atom), hcp Sc (ferromagnetic in r²SCAN, unlike the real metal; the moments lower that metal by about 40 meV per Sc atom), grey Sn and α-rhombohedral B.", "No lower state came from starting with parallel spins.", "It has no gap, as the valence and conduction bands overlap, by at least 0.20 eV.", "With spin–orbit coupling it has no gap, as the valence and conduction bands overlap by at least 0.19 eV. Without it there is none, as they overlap by at least 0.20 eV. The two overlaps come from different k-points, so a change in them needn't all be the coupling's."]}, "run_times": {"relaxation_and_ground_state": ["The learned potential PET-MAD, first guess at the structure, which DFT may not use (5 atoms): 15 s on 4 vCPUs (Intel Xeon).", "r²SCAN single point, 5 runs (5 atoms): from 6 s (288 k-points, light settings) to 10 s (288 k-points, spin-polarised, light settings) on 4 vCPUs (AMD EPYC), summing to 39 s.", "r²SCAN relaxation (5 atoms, 320 k-points, 5 steps): 10 s on 4 vCPUs (AMD EPYC).", "r²SCAN single point with band energies, 3 runs (5 atoms, 392 k-points): from 8 s (bands at 51 k-points) to 10 s (bands at 193 k-points) on 4 vCPUs (AMD EPYC), summing to 26 s.", "r²SCAN single point with band energies (5 atoms, 392 k-points, bands at 600 k-points): 6 s on 16 vCPUs (AMD EPYC).", "r²SCAN single point with density of states (5 atoms, 216 k-points, 1,728-point k-mesh for the density of states): 11 s on 4 vCPUs (AMD EPYC).", "r²SCAN+SOC single point with density of states (5 atoms, 216 k-points, 1,728-point k-mesh for the density of states): 11 s on 16 vCPUs (AMD EPYC).", "r²SCAN+SOC single point with band energies (5 atoms, 216 k-points, bands at 13 k-points): 11 s on 4 vCPUs (AMD EPYC).", "Together these used 12 vCPU-minutes."]}}